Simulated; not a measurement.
{"formula": "HfTa2Te6", "space_group": "C2/m", "property": "one free layer's structure and bands, and the energy to peel it off the crystal", "method": {"name": "r²SCAN+rVV10", "program": "dft", "known_error": "Layers with moments or a Hubbard U are all but untested against measurement, and in our tests of r²SCAN+rVV10 on others its exfoliation energies lay within the wide scatter of measurements for three crystals and 35% under the one measurement for a fourth, and of gapless layers only graphene has been compared, whose work function it put 0.3 eV too low."}, "notes": ["The layer's values leave out spin–orbit coupling.", "The free layer keeps the order of spins that it has within the crystal, and no other was tried.", "r²SCAN can give a metal moments that the real one lacks, so the layer's may be false, and so may the bands that it has with them.", "The shortest contact between the crystal's layers is Te–Te.", "The layer was relaxed with about 14 Å of vacuum between its images, keeping its symmetry, and wasn't tested for distortions or unstable vibrations. Its cell is converged to about 0.3% by its stress, with any steps made between relaxations in fixed cells.", "The space group and the ground state are the bulk crystal's, as are the sizes of the errors in the later notes, though their warnings about the method hold for the layer too."], "caution": "Some of these results are doubtful; see the notes after them.", "values": {"exfoliation_energy_meV_per_Å2": 23.0, "exfoliation_energy_meV_per_atom": 95, "exfoliation_energy_from_a_better_stacking_meV_per_Å2": 23.9, "layer_band_gap_eV": 0.0, "layer_states_at_fermi_level_per_eV_per_atom": 0.48, "layer_work_function_eV": 4.73, "layer_magnetic_order": "ferromagnetic", "layer_net_moment_μB_per_formula_unit": 1.05, "layer_thickness_between_outermost_nuclei_Å": 3.71, "layer_strain_when_freed_percent": {"least": -0.4, "greatest": 0.0}, "layer_spacing_in_the_crystal_Å": 6.83, "shortest_contact_between_layers_Å": 3.91}, "structure": {"free_layer": {"layer_group_in_its_standard_setting": "c2/m11", "cell": {"a": 3.78, "b": 9.998, "gamma": 100.9}, "columns": ["element", "x", "y", "height_Å", "moment_within_its_sphere_μB"], "atoms": [["Hf", 0.0, 0.0, 0.0, -0.02], ["Ta", 0.6752, 0.3504, -0.006, -0.33], ["Ta", 0.3248, 0.6496, 0.006, -0.33], ["Te", 0.2213, 0.4426, -1.854, 0.01], ["Te", 0.5595, 0.1191, -1.777, 0.0], ["Te", 0.8842, 0.7684, -1.74, 0.01], ["Te", 0.1158, 0.2316, 1.74, 0.01], ["Te", 0.4405, 0.881, 1.777, 0.0], ["Te", 0.7787, 0.5574, 1.854, 0.01]], "relaxed_in": "r²SCAN+rVV10"}, "bulk_crystal": {"cell": {"a": 15.1, "b": 3.779, "c": 9.521, "beta": 110.59}, "sites": [["Hf", "2a", 0, 0, 0], ["Ta", "4i", 0.3232, 0, 0.6475], ["Te", "4i", 0.031, 0, 0.3145], ["Te", "4i", 0.3131, 0, 0.3535], ["Te", "4i", 0.3533, 0, 0.9644]], "relaxed_in": "r²SCAN+rVV10", "starting_structure": "a calculated one, made by putting other elements into a structure from the Materials Project or the Crystallography Open Database and relaxing it with the learned potential PET-OMat"}}, "ground_state": {"method": "r²SCAN+rVV10", "program": "dft", "energy_above_hull_meV_per_atom": 41, "magnetic_order": "ferromagnetic", "kind_of_order_is_decided_in_this_method": false}, "notes_on_the_results": {"notes": ["By an estimate from runs of rigid layers, the crystal would gain 0.9 meV/Å² by sliding its layers to another stacking.", "The remaining notes are on the crystal's structure and ground state.", "The magnetic order is undecided, since the lowest states are too close to rank with confidence. DFT often gives a metal weak moments that the real one lacks, so this one's may not be real."]}, "run_times": {"this_property": ["r²SCAN+rVV10 single point, 15 runs (9 atoms, spin-polarised): from 25 s (90 k-points, cell with vacuum) to 3.0 min (900 k-points) on 16 vCPUs (AMD EPYC), summing to 25 min.", "r²SCAN+rVV10 relaxation in a fixed cell, 5 runs (9 atoms, 90 k-points, spin-polarised, cell with vacuum): from 37 s to 49 s (both of those: 4 steps) on 16 vCPUs (AMD EPYC), summing to 3.7 min.", "r²SCAN+rVV10 single point with band energies (9 atoms, 90 k-points, bands at 96 k-points, spin-polarised, cell with vacuum): 77 s on 16 vCPUs (AMD EPYC).", "Together these used 8.0 vCPU-hours."]}}